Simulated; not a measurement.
{"material": "amorphous SiO₂/largely crystalline HfO₂ with an oxide layer of 50% Al and 50% Ba", "family": "dipole layers between amorphous silica and largely crystalline hafnia", "design": {"dopant": "Ba", "codopant": "Al", "share": 50}, "added_cations_1e14_per_cm2": {"Al": 3.63, "Ba": 3.63}, "method": "Learned potentials made this structure. NEP89 quenched the two films, and PET-MAD relaxed them, and then, with every mass set to 25 u, melted the middle of the stack at 5000 K, held it at 3200 K for 4.5 ps, cooled it to 1400 K in 9 ps and then to 100 K, and relaxed it. r²SCAN at 500 eV (PAW, Γ point, dipole correction) then relaxed it for up to 12 steps, towards 0.12 eV/Å. Atoms tagged 0 stayed where the potentials put them, and those tagged 2 moved as one body. The undoped stacks' and crystalline oxides' values were calculated beforehand in the DFT code, with the same PAW files. A threshold shift is the vacuum step of a blank, which is the same stack with a layer of HfO₂, less this stack's.", "check_against_measurements": "This method missed its check: for six elements, differences between mean shifts were 0.32 V off, where 0.25 was allowed and predicting no change gives 0.44. That supports a large change's direction, and not its size. The other quantities are unchecked. Measured with Al alone, in other stacks: +40 mV for each 10¹⁴/cm² (Suarez-Segovia et al., IEEE Electron Device Letters), and +0.12 V for 0.56 nm of its oxide (Zheng et al., IEEE Transactions on Electron Devices, 2022). No measured shift was compared for Ba.", "limits": "There is no silicon channel, gate metal or fixed charge, and the layer was put at the interface by hand. The potentials have no explicit long-range electrostatics. PET-MAD's energies favour large dipoles more than r²SCAN's do, so it probably exaggerates differences between layers. The slab's free faces can set its gap. The melt's height is fixed by an assumed volume for each oxide, which the added thickness mostly repeats.", "note": "This is one small glass. Its step scatters from glass to glass by 0.6 to 1.2 V, depending on the layer, so only the mean of many is a prediction. A state's shares are as the DFT code divides it among the atoms, and another division would give other shares.", "zero_of_the_shifts": "The blank only adds HfO₂ to HfO₂, which should shift nothing, yet its vacuum step lies 0.26 ± 0.05 V from that of the stack with no layer, for an unknown cause. So the zero of these shifts is unsure by about that much, and those from the blank were mostly more negative than the measured ones.", "threshold_shift_of_all_cells_V": {"mean": -0.695, "standard_error": 0.081, "cells": 128, "mean_from_the_stack_with_no_layer": -0.43}, "r2SCAN": {"vacuum_step_hafnia_less_silica_eV": -1.694, "slab_gap_eV": 3.824, "highest_filled_state_shares": {"O": 0.94, "Si": 0.03, "Hf": 0.0, "Al": 0.01, "Ba": 0.02}, "lowest_empty_state_shares": {"O": 0.4, "Si": 0.0, "Hf": 0.59, "Al": 0.0, "Ba": 0.0}, "threshold_shift_V": 0.034, "largest_force_left_eV_per_angstrom": 0.114, "dopants": {"Al": {"effective_coordination_number": 3.89, "oxygen_bond_angstrom": 1.749, "share_of_its_oxygens_on_Si": 0.38, "share_of_its_oxygens_on_Hf": 0.38}, "Ba": {"effective_coordination_number": 5.5, "oxygen_bond_angstrom": 2.768, "share_of_its_oxygens_on_Si": 0.47, "share_of_its_oxygens_on_Hf": 0.42}}, "Si_O_Si_bridges": 42, "oxygens_on_one_Si": 12, "O_O_bonds": 0}, "structure_from_the_learned_potentials": {"cell_angstrom": [10.5, 10.5, 29.0], "elements": "O O O O O O Si O O O O Si O Si O O O O O O Si Si O O O Si O O Si Si O O Si O O O Si Si O O O Si O Si O Si O O O O O Si Si Si O O Si Si O Si O Si O Si O O O Si O O O Si O Hf Hf O O Hf O Hf Hf O O Hf O O Hf O O O O O Hf Hf Hf O O O O O O Hf O Hf O O O Hf O Hf O Hf Hf Hf O O Hf O O O O O O Hf O O O O O O O O Hf O O O Hf Hf O O Hf Hf O O O O Al O O O O Al Al O O Al Ba Ba O O Ba Ba", "tags": "011100101001001010101011100101000010110010110100011001110010010011011101122211221122222221111111222122221222111221111121211112221121122121222111111111111111111111", "positions_angstrom": [[5.513, 0.102, 5.463], [9.513, 0.577, 9.623], [10.127, 6.7, 12.028], [5.928, 7.11, 10.441], [1.048, 9.253, 6.226], [4.401, 6.578, 8.351], [4.4, 3.362, 9.604], [0.268, 1.223, 5.421], [7.695, 1.325, 11.472], [9.171, 1.807, 7.408], [7.974, 6.078, 5.293], [8.629, 0.526, 16.365], [6.774, 4.021, 6.272], [9.333, 6.546, 8.035], [1.31, 4.011, 13.904], [2.059, 8.61, 8.54], [8.932, 9.27, 11.499], [5.366, 3.629, 8.353], [9.553, 6.747, 9.612], [2.837, 3.448, 8.913], [4.992, 7.763, 9.306], [8.251, 4.642, 6.072], [4.568, 4.442, 10.807], [5.424, 5.806, 12.786], [5.035, 2.054, 10.361], [6.03, 10.327, 8.477], [4.247, 4.987, 6.309], [6.31, 10.411, 10.036], [10.263, 1.562, 8.56], [2.336, 8.921, 10.088], [8.074, 7.434, 7.48], [4.642, 2.486, 6.054], [9.298, 1.867, 5.788], [9.106, 3.44, 5.35], [10.145, 1.139, 12.093], [2.879, 0.58, 5.962], [6.072, 1.068, 11.147], [0.369, 6.605, 10.579], [4.71, 0.629, 7.936], [7.489, 8.835, 5.366], [5.454, 0.68, 12.568], [4.408, 0.924, 6.346], [1.486, 7.722, 10.77], [2.304, 3.123, 13.031], [7.22, 0.104, 7.423], [5.07, 4.283, 12.367], [5.75, 8.758, 8.24], [9.016, 5.047, 7.461], [2.831, 7.26, 6.406], [1.894, 3.196, 11.41], [1.977, 10.314, 10.772], [1.318, 0.357, 6.342], [1.547, 7.996, 7.132], [1.549, 3.685, 9.923], [3.818, 3.731, 13.241], [1.071, 5.225, 10.136], [7.268, 7.373, 6.047], [4.265, 6.544, 6.729], [7.675, 6.904, 12.25], [5.257, 3.793, 6.741], [1.049, 0.831, 7.879], [6.058, 7.153, 12.062], [5.643, 7.14, 6.087], [7.098, 10.354, 5.811], [7.516, 0.604, 15.168], [3.922, 8.6, 10.21], [0.276, 7.023, 7.415], [9.047, 0.404, 11.172], [5.623, 8.349, 12.97], [0.266, 2.903, 9.318], [8.124, 0.929, 5.149], [8.971, 7.863, 12.363], [9.505, 1.979, 19.63], [0.414, 1.909, 23.42], [0.414, 7.164, 23.418], [5.666, 3.062, 23.842], [9.189, 4.656, 20.224], [0.394, 3.531, 19.622], [9.168, 8.314, 23.843], [9.165, 9.749, 22.314], [8.036, 3.685, 16.606], [1.041, 10.273, 17.87], [2.159, 8.312, 23.844], [7.414, 7.166, 23.423], [7.413, 0.66, 21.834], [3.913, 0.66, 21.831], [2.164, 4.498, 22.321], [5.664, 8.313, 23.851], [9.164, 5.872, 23.792], [3.803, 5.646, 18.492], [8.067, 0.033, 17.88], [1.872, 7.222, 19.955], [7.401, 8.625, 19.221], [6.187, 1.742, 14.145], [7.703, 1.176, 19.581], [4.356, 7.823, 15.897], [7.417, 3.386, 22.027], [3.914, 5.911, 21.836], [0.417, 5.903, 21.839], [9.008, 9.939, 20.14], [0.416, 3.377, 22.029], [3.913, 7.162, 23.423], [5.661, 0.622, 23.788], [2.163, 9.747, 22.313], [9.223, 2.023, 16.548], [0.414, 8.627, 22.02], [2.167, 5.87, 23.793], [5.666, 4.502, 22.317], [8.598, 7.15, 19.799], [4.029, 0.02, 19.519], [8.536, 4.732, 15.085], [5.664, 9.75, 22.319], [9.168, 4.5, 22.32], [7.269, 5.554, 19.684], [6.915, 2.398, 18.228], [10.245, 7.772, 18.014], [3.807, 6.949, 19.89], [6.014, 10.046, 20.066], [2.162, 3.059, 23.849], [4.676, 1.255, 15.209], [3.914, 3.385, 22.032], [4.0, 8.575, 18.78], [2.154, 4.382, 20.28], [3.819, 3.761, 19.289], [7.51, 5.216, 17.776], [9.163, 0.619, 23.787], [3.915, 8.634, 22.034], [0.413, 0.653, 21.835], [5.584, 4.445, 20.193], [1.639, 2.032, 19.298], [7.413, 5.912, 21.839], [3.773, 3.354, 17.322], [0.514, 0.394, 19.59], [9.164, 3.061, 23.846], [5.662, 5.871, 23.791], [4.644, 0.025, 17.514], [7.414, 1.916, 23.416], [0.084, 6.569, 19.474], [7.413, 8.634, 22.032], [2.163, 0.617, 23.785], [3.913, 1.912, 23.417], [5.139, 1.98, 17.086], [2.213, 10.006, 20.273], [6.344, 3.107, 15.747], [9.745, 9.883, 15.913], [4.598, 1.894, 19.278], [0.437, 8.946, 17.007], [6.325, 3.336, 12.768], [6.607, 8.359, 17.455], [6.022, 7.188, 19.848], [1.158, 8.159, 15.627], [1.262, 0.456, 12.261], [4.886, 8.735, 17.241], [9.142, 8.186, 13.925], [0.461, 4.96, 18.271], [0.073, 8.98, 14.513], [2.484, 5.76, 16.077], [9.448, 4.002, 12.926], [2.29, 1.516, 13.213], [1.08, 9.595, 13.303], [3.664, 9.547, 14.015], [6.973, 6.987, 15.237]]}, "structure_after_r2SCAN": {"cell_angstrom": [10.5, 10.5, 29.0], "elements": "O O O O O O Si O O O O Si O Si O O O O O O Si Si O O O Si O O Si Si O O Si O O O Si Si O O O Si O Si O Si O O O O O Si Si Si O O Si Si O Si O Si O Si O O O Si O O O Si O Hf Hf O O Hf O Hf Hf O O Hf O O Hf O O O O O Hf Hf Hf O O O O O O Hf O Hf O O O Hf O Hf O Hf Hf Hf O O Hf O O O O O O Hf O O O O O O O O Hf O O O Hf Hf O O Hf Hf O O O O Al O O O O Al Al O O Al Ba Ba O O Ba Ba", "tags": "011100101001001010101011100101000010110010110100011001110010010011011101122211221122222221111111222122221222111221111121211112221121122121222111111111111111111111", "positions_angstrom": [[5.513, 0.102, 5.463], [9.502, 0.578, 9.617], [10.108, 6.703, 12.036], [5.921, 7.118, 10.446], [1.048, 9.253, 6.226], [4.401, 6.578, 8.351], [4.393, 3.355, 9.596], [0.268, 1.223, 5.421], [7.682, 1.328, 11.468], [9.171, 1.807, 7.408], [7.974, 6.078, 5.293], [8.592, 0.547, 16.356], [6.774, 4.021, 6.272], [9.333, 6.546, 8.035], [1.262, 4.006, 13.86], [2.059, 8.61, 8.54], [8.9, 9.27, 11.499], [5.366, 3.629, 8.353], [9.544, 6.732, 9.615], [2.837, 3.448, 8.913], [4.99, 7.764, 9.304], [8.251, 4.642, 6.072], [4.564, 4.444, 10.788], [5.39, 5.809, 12.777], [5.012, 2.047, 10.364], [6.03, 10.327, 8.477], [4.247, 4.987, 6.309], [6.31, 10.417, 10.034], [10.263, 1.562, 8.56], [2.326, 8.912, 10.089], [8.074, 7.434, 7.48], [4.642, 2.486, 6.054], [9.298, 1.867, 5.788], [9.106, 3.44, 5.35], [10.133, 1.138, 12.079], [2.879, 0.58, 5.962], [6.058, 1.067, 11.147], [0.354, 6.593, 10.59], [4.71, 0.629, 7.936], [7.489, 8.835, 5.366], [5.44, 0.67, 12.566], [4.408, 0.924, 6.346], [1.47, 7.71, 10.764], [2.269, 3.109, 13.015], [7.22, 0.104, 7.423], [5.038, 4.288, 12.352], [5.75, 8.758, 8.24], [9.016, 5.047, 7.461], [2.831, 7.26, 6.406], [1.89, 3.165, 11.39], [1.958, 10.3, 10.776], [1.318, 0.357, 6.342], [1.547, 7.996, 7.132], [1.545, 3.68, 9.916], [3.779, 3.735, 13.215], [1.06, 5.216, 10.148], [7.268, 7.373, 6.047], [4.265, 6.544, 6.729], [7.663, 6.893, 12.247], [5.257, 3.793, 6.741], [1.049, 0.831, 7.879], [6.047, 7.149, 12.068], [5.643, 7.14, 6.087], [7.098, 10.354, 5.811], [7.476, 0.596, 15.162], [3.911, 8.59, 10.207], [0.276, 7.023, 7.415], [9.03, 0.403, 11.164], [5.626, 8.338, 12.996], [0.256, 2.91, 9.308], [8.124, 0.929, 5.149], [8.948, 7.865, 12.364], [9.448, 2.026, 19.652], [0.363, 1.966, 23.426], [0.364, 7.221, 23.424], [5.616, 3.119, 23.848], [9.138, 4.704, 20.228], [0.342, 3.568, 19.633], [9.117, 8.371, 23.849], [9.114, 9.806, 22.32], [8.001, 3.718, 16.601], [0.996, 10.319, 17.87], [2.108, 8.369, 23.85], [7.363, 7.222, 23.429], [7.363, 0.717, 21.84], [3.863, 0.717, 21.838], [2.114, 4.555, 22.328], [5.614, 8.37, 23.857], [9.114, 5.928, 23.798], [3.748, 5.706, 18.501], [8.053, 0.066, 17.88], [1.825, 7.266, 19.98], [7.36, 8.672, 19.235], [6.154, 1.748, 14.139], [7.66, 1.207, 19.569], [4.312, 7.849, 15.92], [7.367, 3.443, 22.033], [3.864, 5.968, 21.842], [0.367, 5.96, 21.845], [8.961, 9.981, 20.152], [0.365, 3.434, 22.035], [3.863, 7.219, 23.429], [5.611, 0.679, 23.794], [2.112, 9.804, 22.319], [9.178, 2.048, 16.529], [0.363, 8.684, 22.026], [2.116, 5.926, 23.799], [5.615, 4.559, 22.323], [8.554, 7.19, 19.798], [3.979, 0.074, 19.509], [8.494, 4.747, 15.075], [5.613, 9.807, 22.325], [9.117, 4.557, 22.327], [7.226, 5.597, 19.682], [6.869, 2.421, 18.218], [10.223, 7.808, 18.009], [3.765, 7.003, 19.902], [5.963, 10.098, 20.074], [2.112, 3.116, 23.856], [4.641, 1.277, 15.195], [3.864, 3.442, 22.038], [3.947, 8.627, 18.788], [2.109, 4.417, 20.29], [3.768, 3.815, 19.277], [7.467, 5.248, 17.778], [9.112, 0.676, 23.793], [3.864, 8.69, 22.04], [0.363, 0.71, 21.841], [5.529, 4.502, 20.197], [1.58, 2.075, 19.276], [7.362, 5.969, 21.845], [3.749, 3.42, 17.309], [0.468, 0.434, 19.586], [9.114, 3.118, 23.853], [5.612, 5.928, 23.797], [4.609, 0.062, 17.514], [7.364, 1.973, 23.422], [0.042, 6.614, 19.467], [7.363, 8.691, 22.038], [2.112, 0.674, 23.791], [3.862, 1.969, 23.424], [5.086, 2.02, 17.063], [2.162, 10.072, 20.281], [6.322, 3.117, 15.734], [9.715, 9.909, 15.907], [4.547, 1.947, 19.261], [0.408, 8.987, 17.005], [6.291, 3.337, 12.756], [6.566, 8.41, 17.469], [5.979, 7.235, 19.849], [1.118, 8.182, 15.637], [1.242, 0.445, 12.258], [4.845, 8.776, 17.252], [9.114, 8.179, 13.928], [0.427, 4.991, 18.28], [0.037, 8.985, 14.513], [2.414, 5.765, 16.087], [9.395, 3.998, 12.897], [2.26, 1.508, 13.218], [1.038, 9.583, 13.293], [3.631, 9.546, 14.027], [6.92, 7.014, 15.253]]}, "run_times": ["melt and quench of 2 cells with the learned potential PET-MAD, 64 runs (162 atoms): 2,515 to 5,271 s each on 4 vCPUs (AMD EPYC, Intel Xeon).", "r²SCAN relaxation, 128 runs (162 atoms): 84 to 915 s each on 16 vCPUs (AMD EPYC, Intel Xeon).", "HSE06 single point, 4 runs (162 atoms): 379 to 1,149 s each on 16 vCPUs (AMD EPYC, Intel Xeon)."]}